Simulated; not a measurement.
{"formula": "NdOs4As12", "space_group": "Im-3", "property": "electric field gradients and quadrupole couplings", "method": {"name": "r²SCAN", "program": "our DFT code", "known_error": "These runs use's own PAW data, which differ from the ground state's."}, "notes": ["The gradients are for atoms at rest. Vzz is the tensor's principal value of largest size. A coupling is the size of eQVzz/h, for the isotope's tabulated quadrupole moment Q (Stone, IAEA, INDC(NDS)-0833, 2021).", "Spin–orbit coupling is left out, which can move the gradients at and beside Os. In our tests it moved some heavy elements' by next to nothing, and Bi's in Bi₂Se₃ by over half.", "We haven't compared a gradient at Os with measurement, so the known error doesn't cover it.", "In our tests on five metals of lanthanides with 4f in the core, each relaxed in both codes, our DFT code's and VASP's gradients at atoms other than the lanthanide and Pt differed by up to a quarter, and small ones and their asymmetries by more.", "Any hyperfine field from the 4f moments of Nd is left out.", "The remaining notes are on the crystal's structure and ground state.", "Nd is calculated as trivalent, with its 4f electrons held in the core, so their moment and levels are left out. Its PAW file is pslibrary's, regenerated with an added f projector that was set by agreement with VASP.", "The ground state's values with spin–orbit coupling are our DFT code's without it, plus the changes that VASP finds in r²SCAN, since our DFT code can't add it with our PAW files that hold 4f electrons in the core."], "caution": "Some of these results are doubtful; see the notes after them.", "values": {"sites": {"Nd": {"Vzz_1e21_V_per_m2": 0.0}, "Os": {"Vzz_1e21_V_per_m2": 15.2, "asymmetry": 0.0, "Vzz_axis": "along ⟨111⟩", "isotope": "189Os", "quadrupole_coupling_size_MHz": 317, "highest_NQR_line_MHz": 158}, "As": {"Vzz_1e21_V_per_m2": -15.0, "asymmetry": 0.47, "isotope": "75As", "quadrupole_coupling_size_MHz": 113, "highest_NQR_line_MHz": 58.3}}}, "structure": {"cell": {"a": 8.567}, "sites": [["Nd", "2a", 0, 0, 0], ["Os", "8c", 0.25, 0.25, 0.25], ["As", "24g", 0, 0.1488, 0.3483]], "relaxed_in": "r²SCAN", "starting_structure": "a calculated one from the Materials Project"}, "ground_state": {"method": "r²SCAN", "program": "our DFT code", "energy_above_hull_meV_per_atom": 4, "magnetic_order_without_4f_moments": "none"}, "notes_on_the_results": {"notes": ["Among the atoms of Os, Vzz lies along 4 different directions.", "By Löwdin's projections in our DFT code, Os's d orbitals hold 7.19 electrons, and dxy + dx²−y² − (dxz + dyz)/2 − dz² is +0.05, with z along the axis of Vzz. These counts move charge from anions to cations, so they compare only between sites with like neighbours, and to about 0.03 electron. A positive imbalance makes Vzz more positive, but uneven p orbitals, which aren't counted, often outweigh it.", "At As, a coarser mesh of k-points may change the gradient by up to a quarter, or by 0.04 × 10²¹ V/m² where it is small."]}, "run_times": {"this_property": ["Our DFT code, r²SCAN single point with electric field gradients (17 atoms, 9×9×9 k-mesh): 99 s on 4 vCPUs (Intel Xeon).", "Our DFT code, r²SCAN single point with electric field gradients on a coarser k-mesh as a check (17 atoms, 256 k-points): 2.0 min on 4 vCPUs (Intel Xeon).", "Our DFT code, r²SCAN single point (17 atoms, 256 k-points): 35 s on 4 vCPUs (AMD EPYC).", "Together these used 17 vCPU-minutes."]}}